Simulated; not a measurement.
{"formula": "PbI2", "space_group": "P-3m1", "property": "Seebeck coefficient against doping and temperature", "of": {"carriers": "holes"}, "method": {"name": "Boltzmann equation at a constant relaxation time, on r²SCAN's bands with spin–orbit coupling and without rVV10", "program": "The DFT code and BoltzTraP2 26.3.1", "known_error": "In our only tests with gaps over 1 eV in r²SCAN, on three oxides and TiCoSb, whose gaps reach 2.2 eV, it fell short of all 14 measured coefficients, typically by a third."}, "notes": ["BoltzTraP2 interpolated the bands from 103 k-points that symmetry leaves distinct, and misses further points near the edges by about 1 meV.", "Each mass is that of one parabolic band with as many holes and the same conductivity or Seebeck coefficient.", "The values without an axis are for grains of all orientations side by side.", "While one sign of carrier conducts, the coefficient depends on how the relaxation time changes with energy, and not on its length. The second set of values has scattering in proportion to the density of states, which in doped crystals missed measurements by more, nearly always falling short, and sometimes had the wrong sign.", "Doping only moves the Fermi level in the static crystal's bands, which is crude at 10²¹ per cm³. Phonon drag and polarons are left out, and whether the crystal can be so doped or so heated isn't calculated.", "The remaining notes are on the crystal's structure and ground state.", "Without spin–orbit coupling, the gap in r²SCAN+rVV10 of a halide of Tl or Pb is typically about 10% too narrow.", "With spin–orbit coupling a gap in r²SCAN+rVV10 is usually too narrow, so it needn't be nearer the real one than the gap without."], "caution": "Some of these results are doubtful; see the notes after them.", "structure": {"cell": {"a": 4.56, "c": 7.053}, "sites": [["Pb", "1a", 0, 0, 0], ["I", "2d", "1/3", "2/3", 0.2667]], "relaxed_in": "r²SCAN+rVV10", "starting_structure": "a measured one from the Crystallography Open Database"}, "values": {"net_doping_per_cm3": [1e+18, 1e+19, 1e+20, 1e+21], "seebeck_coefficient_microvolt_per_K": {"300 K": [480, 293, 169, 80], "600 K": [670, 474, 292, 143], "900 K": [751, 553, 359, 182]}, "seebeck_coefficient_with_scattering_by_density_of_states_microvolt_per_K": {"300 K": [376, 186, 41, 22], "600 K": [512, 316, 139, 47], "900 K": [607, 409, 220, 84]}, "seebeck_coefficient_by_axis_microvolt_per_K": {"a": {"300 K": [480, 294, 172, 80], "600 K": [671, 475, 293, 142], "900 K": [750, 552, 358, 179]}, "c": {"300 K": [480, 291, 164, 81], "600 K": [667, 471, 290, 146], "900 K": [754, 556, 363, 188]}}, "conductivity_over_relaxation_time_1e18_per_ohm_m_s": {"300 K": [0.035, 0.34, 3.0, 24], "600 K": [0.027, 0.27, 2.6, 22], "900 K": [0.022, 0.22, 2.1, 19]}, "conductivity_over_relaxation_time_by_axis_1e18_per_ohm_m_s": {"a": {"300 K": [0.036, 0.35, 3.1, 26], "600 K": [0.028, 0.28, 2.7, 23], "900 K": [0.023, 0.23, 2.3, 20]}, "c": {"300 K": [0.032, 0.31, 2.7, 21], "600 K": [0.024, 0.24, 2.3, 19], "900 K": [0.02, 0.2, 1.9, 17]}}, "undoped_seebeck_coefficient_microvolt_per_K": {"900 K": -388}, "undoped_seebeck_coefficient_with_scattering_by_density_of_states_microvolt_per_K": {"900 K": -832}, "undoped_seebeck_coefficient_by_axis_microvolt_per_K": {"a": {"900 K": -543}, "c": {"900 K": 854}}, "undoped_conductivity_over_relaxation_time_1e18_per_ohm_m_s": {"900 K": 0.00013}, "undoped_conductivity_over_relaxation_time_by_axis_1e18_per_ohm_m_s": {"a": {"900 K": 0.00017}, "c": {"900 K": 4.2e-05}}, "undoped_carriers_of_each_sign_per_cm3": {"900 K": 1800000000000000.0}, "fermi_level_below_the_valence_band_top_eV": {"300 K": [-0.07, -0.01, 0.08, 0.2], "600 K": [-0.23, -0.11, 0.01, 0.18], "900 K": [-0.43, -0.26, -0.07, 0.13]}, "conductivity_mass_in_electron_masses": {"300 K": [0.8, 0.83, 0.95, 1.2], "600 K": [1.1, 1.1, 1.1, 1.3], "900 K": [1.3, 1.3, 1.3, 1.5]}, "seebeck_mass_in_electron_masses": {"300 K": [0.9, 0.96, 1.6, 2.8], "600 K": [2.0, 2.0, 2.2, 2.9], "900 K": [2.5, 2.5, 2.5, 2.7]}, "highest_power_factor_over_relaxation_time_1e10_W_per_m_K2_s": {"300 K": 16, "600 K": 44, "900 K": 63}, "doping_at_that_power_factor_per_cm3": {"300 K": 6e+20, "600 K": 1e+21, "900 K": 1e+21}, "seebeck_coefficient_at_that_power_factor_microvolt_per_K": {"300 K": 106, "600 K": 143, "900 K": 182}, "gap_of_these_bands_eV": 1.75}, "ground_state": {"method": "r²SCAN+rVV10", "program": "dft", "energy_above_hull_meV_per_atom": 0, "magnetic_order": "none"}, "notes_on_the_results": {"notes": ["The bands have a gap of 1.75 eV, against a gap of 2.63 eV without spin–orbit coupling.", "Within 0.3 eV of their top, the valence bands have maxima at A (one valley) and at H (2 valleys, 0.21 eV lower). Valleys with a barrier of under 15 meV between them count as one.", "The undoped values hang on the gap, and the coefficient above all on the assumption that electrons and holes have the same relaxation time. At 900 K they hold only for a perfect crystal, since a real one's defects can outnumber so few carriers. At 900 K the coefficient can be tens of μV/K off, since the sums count no state over 18 kT from the Fermi level. At 300 and 600 K the gap is too wide for the sums to give them.", "The highest power factor is sought among the dopings of 10¹⁷ to 10²¹ per cm³ that give the coefficient the carriers' own sign, and leave the Fermi level within 0.5 eV of the gap. At 600 and 900 K it is still rising at one of those limits."]}, "run_times": {"this_property": ["r²SCAN single point, 2 runs (3 atoms): 5 s (100 k-points) and 8 s (384 k-points) on 4 vCPUs (AMD EPYC).", "r²SCAN single point with band energies, 2 runs (3 atoms, 100 k-points): 5 s (bands at 7 k-points) and 8 s (bands at 68 k-points) on 4 vCPUs (AMD EPYC).", "r²SCAN+SOC single point with band energies, 3 runs (3 atoms, 100 k-points): from 11 s (bands at 14 k-points) to 17 s (bands at 71 k-points) on 4 vCPUs (Intel Xeon), summing to 45 s.", "BoltzTraP2, band interpolation and Boltzmann transport (3 atoms, 5 bands, 103 irreducible k-points): 5 s on 4 vCPUs (AMD EPYC).", "BoltzTraP2, band interpolation and search for valleys (3 atoms, 5 bands, 103 irreducible k-points): 4 s on 4 vCPUs (AMD EPYC).", "Together these used 5.3 vCPU-minutes."]}}